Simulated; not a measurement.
{"formula": "Ba3Nb2O8", "space_group": "R-3m", "property": "electric field gradients and quadrupole couplings", "method": {"name": "r²SCAN", "program": "dft", "known_error": "In our tests on 74 crystals, 83 quadrupole couplings of various elements lay typically 10% from the measured ones, and within 25% four times in five, though small ones can be far off."}, "notes": ["The gradients are for atoms at rest. Vzz is the tensor's principal value of largest size. A coupling is the size of eQVzz/h, for the isotope's tabulated quadrupole moment Q (Stone, IAEA, INDC(NDS)-0833, 2021). A site's number counts its element's sites in the structure's order.", "The remaining notes are on the crystal's structure and ground state.", "In a wide-gap oxide of Ti, V, Nb, Ta, Mo or W, the gap in r²SCAN is typically 0 to 15% below the measured edge of absorption, by our tests."], "values": {"sites": {"Ba1": {"Vzz_1e21_V_per_m2": -22.3, "asymmetry": 0.0, "isotope": "137Ba", "quadrupole_coupling_size_MHz": 127, "highest_NQR_line_MHz": 63.5}, "Ba2": {"Vzz_1e21_V_per_m2": -20.3, "asymmetry": 0.0, "isotope": "137Ba", "quadrupole_coupling_size_MHz": 116, "highest_NQR_line_MHz": 58.0}, "Nb": {"Vzz_1e21_V_per_m2": -0.59, "asymmetry": 0.0, "Vzz_axis": "along c (towards a neighbouring O)", "isotope": "93Nb", "quadrupole_coupling_size_MHz": 4.59, "highest_NQR_line_MHz": 0.765}, "O1": {"Vzz_1e21_V_per_m2": -1.22, "asymmetry": 0.0, "isotope": "17O", "quadrupole_coupling_size_MHz": 0.754, "highest_NQR_line_MHz": 0.226}, "O2": {"Vzz_1e21_V_per_m2": 1.26, "asymmetry": 0.72, "isotope": "17O", "quadrupole_coupling_size_MHz": 0.781, "highest_NQR_line_MHz": 0.216}}}, "structure": {"cell": {"a": 6.062, "c": 21.362}, "sites": [["Ba", "3a", 0, 0, 0], ["Ba", "6c", 0, 0, 0.1993], ["Nb", "6c", 0, 0, 0.4056], ["O", "6c", 0, 0, 0.3196], ["O", "18h", 0.1663, 0.8337, 0.5655]], "relaxed_in": "r²SCAN", "starting_structure": "a measured one from the Crystallography Open Database"}, "ground_state": {"method": "r²SCAN", "program": "dft", "energy_above_hull_meV_per_atom": 24, "magnetic_order": "none"}, "notes_on_the_results": {"notes": ["By Löwdin's projections, Nb's d orbitals hold 3.25 electrons, and dxy + dx²−y² − (dxz + dyz)/2 − dz² is −0.01, with z along the axis of Vzz. These counts move charge from anions to cations, so they compare only between sites with like neighbours, and to about 0.03 electron. A positive imbalance makes Vzz more positive, but uneven p orbitals, which aren't counted, often outweigh it."]}, "run_times": {"this_property": ["r²SCAN single point with electric field gradients (13 atoms, 196 k-points): 9 s on 4 vCPUs (AMD EPYC).", "r²SCAN single point (13 atoms, 196 k-points): 7 s on 4 vCPUs (AMD EPYC).", "Together these used 64 vCPU-seconds."]}}